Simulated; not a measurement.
{"formula": "Rb3LiPa2S6", "space_group": "C2/m", "property": "electric field gradients and quadrupole couplings", "method": {"name": "r²SCAN+rVV10", "program": "dft", "known_error": "In our tests on 74 crystals, none a known magnet or with a U, 83 quadrupole couplings lay typically 10% from the measured ones, but small ones can be far off, and in four salts with nearly degenerate d orbitals Fe's Mössbauer splittings were mostly 1.6 to 3 times too large."}, "notes": ["The gradients are for atoms at rest. Vzz is the tensor's principal value of largest size. A coupling is the size of eQVzz/h, for the isotope's tabulated quadrupole moment Q (Stone, IAEA, INDC(NDS)-0833, 2021). A site's number counts its element's sites in the structure's order.", "Spin–orbit coupling is left out, which can move the gradients at and beside Pa. In our tests it moved some heavy elements' by next to nothing, and Bi's in Bi₂Se₃ by over half.", "The gradients are those of the magnetic state, whose order, uneven filling of the orbitals or slight distortion can give a site a gradient or an asymmetry that the structure's symmetry forbids. Where it makes a site's atoms differ, the largest is given. An NQR line leaves out the hyperfine field of that order, which would split it.", "The remaining notes are on the crystal's structure and ground state.", "Few compounds of Pa have been made, so a missing competing phase is likelier than usual.", "A partly filled 5f shell has several states in r²SCAN, and a calculation can end in one that is up to 0.1 eV per atom above the lowest, with another gap and another ranking of the magnetic orders.", "r²SCAN puts the filled 5f levels of protactinium too high and the empty ones too low, so the real gap may be much wider than r²SCAN's.", "With spin–orbit coupling a gap in r²SCAN+rVV10 is usually too narrow, so it needn't be nearer the real one than the gap without.", "r²SCAN+rVV10 can choose the wrong magnetic order, or give one to a crystal that really has none."], "caution": "Some of these results are doubtful; see the notes after them.", "structure": {"cell": {"a": 7.109, "b": 12.33, "c": 7.926, "beta": 107.16}, "sites": [["Rb", "2a", 0, 0, 0], ["Rb", "4g", 0, 0.3417, 0], ["Li", "2d", 0, 0.5, 0.5], ["Pa", "4h", 0, 0.1672, 0.5], ["S", "4i", 0.2188, 0, 0.6909], ["S", "8j", 0.2393, 0.3258, 0.6967]], "relaxed_in": "r²SCAN+rVV10", "starting_structure": "a calculated one from the Alexandria database"}, "values": {"sites": {"Rb1": {"Vzz_1e21_V_per_m2": -6.87, "asymmetry": 0.12, "isotope": "87Rb", "quadrupole_coupling_size_MHz": 22.2, "highest_NQR_line_MHz": 11.1}, "Rb2": {"Vzz_1e21_V_per_m2": -6.71, "asymmetry": 0.04, "isotope": "87Rb", "quadrupole_coupling_size_MHz": 21.6, "highest_NQR_line_MHz": 10.8}, "Li": {"Vzz_1e21_V_per_m2": 0.036, "asymmetry": 0.41, "Vzz_axis": "at 67° to its shortest bond (to S)", "isotope": "7Li", "quadrupole_coupling_size_MHz": 0.035, "highest_NQR_line_MHz": 0.018}, "Pa": {"Vzz_1e21_V_per_m2": null}, "S1": {"Vzz_1e21_V_per_m2": 0.77, "asymmetry": 0.61, "isotope": "33S", "quadrupole_coupling_size_MHz": 1.29, "highest_NQR_line_MHz": 0.682}, "S2": {"Vzz_1e21_V_per_m2": 0.77, "asymmetry": 0.86, "isotope": "33S", "quadrupole_coupling_size_MHz": 1.29, "highest_NQR_line_MHz": 0.72}}}, "ground_state": {"method": "r²SCAN+rVV10", "program": "dft", "energy_above_hull_meV_per_atom": 15, "magnetic_order": "antiferromagnetic"}, "notes_on_the_results": {"notes": ["In 10²¹ V/m², Vzz comes out as +11.2 (asymmetry 0.10) at Pa. That isn't given as a value, since the f shell may be partly filled, and this calculation can't be relied on for which of its orbitals are filled.", "Where the asymmetry is near 1, Vzz's sign and axis say little.", "The remaining notes are on the crystal's structure and ground state.", "The ground state's moments on protactinium are the spins alone, without the orbital moments that spin–orbit coupling brings. The real moments on protactinium, and their order, may be quite different, or they may vanish."]}, "run_times": {"this_property": ["r²SCAN+rVV10 single point with electric field gradients (12 atoms, 120 k-points, spin-polarised): 1.8 min on 16 vCPUs (Intel Xeon)."]}}